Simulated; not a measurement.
{"formula": "ScAlPo3", "space_group": "Ama2", "property": "electric field gradients and quadrupole couplings", "method": {"name": "r²SCAN+rVV10", "program": "dft", "known_error": "In our tests on 74 crystals, 83 quadrupole couplings of various elements lay typically 10% from the measured ones, and within 25% four times in five, though small ones can be far off."}, "notes": ["The gradients are for atoms at rest. Vzz is the tensor's principal value of largest size. A coupling is the size of eQVzz/h, for the isotope's tabulated quadrupole moment Q (Stone, IAEA, INDC(NDS)-0833, 2021). A site's number counts its element's sites in the structure's order.", "Spin–orbit coupling is left out, which can move the gradients at and beside Po. In our tests it moved some heavy elements' by next to nothing, and Bi's in Bi₂Se₃ by over half.", "We haven't compared a gradient at Po1, Po2 and Po3 with measurement, so the known error doesn't cover it.", "The remaining notes are on the crystal's structure and ground state.", "Nearly all the compounds of Po from which the hull is built are copies of like elements' compounds, so a missing competing phase is likelier than usual.", "Without spin–orbit coupling, the gap in r²SCAN+rVV10 of a compound of Pb, Bi or Po can be far wider than the real one, as it is in PbTe and Bi₂Te₃.", "With spin–orbit coupling a gap in r²SCAN+rVV10 is usually too narrow, so it needn't be nearer the real one than the gap without."], "values": {"sites": {"Sc": {"Vzz_1e21_V_per_m2": -1.08, "asymmetry": 0.77, "isotope": "45Sc", "quadrupole_coupling_size_MHz": 5.73, "highest_NQR_line_MHz": 1.15}, "Al": {"Vzz_1e21_V_per_m2": -0.76, "asymmetry": 0.08, "Vzz_axis": "towards a neighbouring Po", "isotope": "27Al", "quadrupole_coupling_size_MHz": 2.68, "highest_NQR_line_MHz": 0.804}, "Po1": {"Vzz_1e21_V_per_m2": -46.5, "asymmetry": 0.58}, "Po2": {"Vzz_1e21_V_per_m2": 44.2, "asymmetry": 0.39}, "Po3": {"Vzz_1e21_V_per_m2": 57.8, "asymmetry": 0.0}}}, "structure": {"cell": {"a": 4.261, "b": 23.741, "c": 7.05}, "sites": [["Sc", "4b", 0.25, 0.1693, 0], ["Al", "4b", 0.25, 0.3709, 0.0851], ["Po", "4b", 0.25, 0.0706, 0.734], ["Po", "4b", 0.25, 0.2695, 0.2694], ["Po", "4b", 0.25, 0.392, 0.7111]], "relaxed_in": "r²SCAN+rVV10", "starting_structure": "a guess, made by putting other elements into another crystal's structure, with its cell estimated from like compounds, by learned potentials and a fit to DFT's volumes"}, "ground_state": {"method": "r²SCAN+rVV10", "program": "dft", "energy_above_hull_meV_per_atom": 26, "magnetic_order": "none"}, "notes_on_the_results": {"notes": ["Among the atoms of Al, Vzz lies along 2 different directions.", "By Löwdin's projections, Al's p orbital along the axis of Vzz holds 0.66 electrons, and the two across it 0.61 each on average. These counts move charge from anions to cations, so they compare only between sites with like neighbours, and to about 0.03 electron. In our tests an imbalance of under 0.2 electron followed the gradient poorly.", "The remaining notes are on the crystal's structure and ground state.", "Spin–orbit coupling takes the ground state's density of states at the Fermi level from 0.00 to 0.07 per eV per atom."]}, "run_times": {"this_property": ["r²SCAN+rVV10 single point with electric field gradients (10 atoms, 112 k-points): 1.7 min on 4 vCPUs (Intel Xeon).", "r²SCAN+rVV10 single point (10 atoms, 112 k-points): 2.1 min on 4 vCPUs (Intel Xeon).", "Together these used 16 vCPU-minutes."]}}